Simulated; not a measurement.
{"formula": "MgAs2", "space_group": "I4_122", "property": "point defect", "of": {"defect": "interstitial H"}, "method": {"name": "r²SCAN supercell at one k-point, searched from several starting structures in PBEsol, corrected for its size, and set against HSE06's band edges", "program": "VASP 6.6.1, with our DFT code for the band edges and the permittivity, and pydefect 0.10.1 for the correction", "known_error": "Hydrogen's levels were 0.07 eV from measured ones on average in eight semiconductors; formation energies were 0.5 eV off for Schottky and Frenkel pairs, nearly all in halides, and a like calculation of neutral oxygen vacancies was 0.8 eV off."}, "notes": ["Charges from +1 to −1 were calculated, in a supercell of 48 atoms whose images lie 11.2 Å apart. There, at one mean-value k-point, away from Γ, VASP relaxed ten defect structures with PBEsol, and then, with r²SCAN, the best at each charge that the defect held. A relaxation stops, often at its first step in the second functional, once it is predicted to gain under 4 meV more in the first or 8 meV in the second, and that gain is counted. One that runs out of steps may have up to 50 meV left. The size correction (after Kumagai and Oba) uses a static permittivity of 12.4 to 14.0 by axis.", "H₂ is taken as no richer than at 1000 K and 1 bar, and all else is at 0 K.", "Only the nearest neighbours are listed, so longer bonds may be left out.", "The remaining notes are on the crystal's structure and ground state.", "The gap in r²SCAN is typically 20 to 30% too narrow, by our tests."], "caution": "The crystal's structure or ground state is in some doubt; see the notes after the results.", "structure": {"cell": {"a": 7.945, "c": 4.602}, "sites": [["Mg", "4a", 0, 0, 0], ["As", "8f", 0.4432, 0.25, 0.125]], "relaxed_in": "r²SCAN", "starting_structure": "a calculated one from the Alexandria database"}, "values": {"host_band_gap_eV": 1.49, "stable_charges": [1, -1], "transition_levels": [{"charges": "+1/-1", "above_valence_band_eV": 1.13, "below_conduction_band_eV": 0.36}], "formation_energy_with_fermi_level_at_valence_band_top_eV": {"+1": 0.67, "-1": 2.93}, "formation_energy_with_fermi_level_in_mid_gap_eV": 1.41, "growth_for_these_energies": {"favours_the_defect": "most", "chemical_potentials_from_elements_at_0_K_eV": {"H": -0.71}, "in_equilibrium_with": ["H₂ gas at 1000 K and 1 bar"]}}, "ground_state": {"method": "r²SCAN", "program": "our DFT code", "energy_above_hull_meV_per_atom": 46, "magnetic_order": "none"}, "notes_on_the_results": {"notes": ["Aligned by the mean electrostatic potential, HSE06's valence-band top lies 0.24 eV below r²SCAN's, and its conduction-band bottom 0.08 eV above r²SCAN's, whose gap is 1.17 eV with the supercell's settings. Unless it is said below, a deep level stays put while those edges move, so its depth changes by that edge's shift.", "The level (+1/−1) takes more than one electron at once (negative U), and there the charge 0 lies 0.34 eV higher by a hydrogen-like estimate.", "At a charge of +1, it has 1 As at 1.55 Å. At a charge of −1, it has 2 Mg at 1.83 Å.", "The remaining notes are on the crystal's structure and ground state.", "Only estimates put some other structures of this formula higher, so one may still be lower. They rest on stored DFT results in our DFT code's r²SCAN+rVV10, shifted by a fit to the scale of our DFT code's r²SCAN. Only the shift depends on structures that a learned potential relaxed."]}, "run_times": {"this_property": ["Our DFT code, r²SCAN single point (6 atoms, 81 k-points): 4 s on 4 vCPUs (AMD EPYC 9R45).", "Our DFT code, HSE06 single point with band energies (6 atoms, 6×6×6 k-mesh, bands at 2 k-points): 69 s on 16 vCPUs (Intel Xeon).", "Our DFT code, r²SCAN single point with band energies (6 atoms, 192 k-points, bands at 4 k-points): 9 s on 4 vCPUs (Intel Xeon 6975P-C).", "Our DFT code, r²SCAN DFPT Γ-point phonons, permittivity and Born charges with their ground state (6 atoms, 160 k-points, 640-point k-mesh for the density and further k-points of its own for the field's response): 35 s on 16 vCPUs (AMD EPYC).", "pydefect, finite-size charge corrections, 10 runs: 2 to 3 s each on 4 vCPUs (AMD EPYC), summing to 24 s.", "Its runs, timed or not, include those on the perfect crystal, and any on an element, but not those behind its hull of competing phases."]}}